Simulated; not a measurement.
{"formula": "ThBe13", "space_group": "Fm-3c", "property": "orbital make-up of the electronic states", "method": {"name": "r²SCAN, with Löwdin's projections of the states", "program": "our DFT code", "known_error": "In our tests on 61 crystals, our DFT code and VASP agreed within 0.05 eV on a centre and 1 point on a share nine times in ten, but another choice of orbitals often changes a share by 10 to 60% of itself, and typically moves a centre by 0.1 eV, or by 0.3 for an early metal's d and 0.7 for a metal's p."}, "notes": ["Our DFT code projects the states on free atoms' orbitals, made orthogonal by Löwdin's method, and our own script averages over energy, so counts and shares are approximate.", "A shell's centre is the mean energy of the middle 80% of its filled states, over all its element's atoms, and its marks are the means around their 10% and 90% points. Its count includes its share of the bonds, so a formally empty shell has one too.", "Energies are from the Fermi level, and states are counted down to −12 eV, or −17 for Th 6d. A shell may have gaps between its marks, so its centre is a mean and needn't be a level. Weight in a distant band can pull a mark far out, and the centre too.", "Densities of states are of both spins, and are converged to about 5%, except beside narrow peaks and in dips. Those at the Fermi level are averaged over about 0.1 eV, so beside a steep edge they take in its tail.", "The d shell of Th is wide enough to take in part of the neighbours' states, so its weight in the filled states and at the Fermi level can be too high.", "The f shell of Th is empty in the free atom, so its count is mixed in from other states, and its weight in the filled states and at the Fermi level depends much on the projection.", "These states are calculated without spin–orbit coupling, which would split Th 5f and Th 6d."], "caution": "Some of these results are doubtful; see the notes after them.", "values": {"filled_shells": {"Th 6d": {"electrons_per_atom": 2.8, "centre_eV": -2.75, "lower_mark_eV": -6.0, "upper_mark_eV": -0.4}, "Th 5f": {"electrons_per_atom": 0.4, "centre_eV": -2.03, "lower_mark_eV": -4.5, "upper_mark_eV": -0.3}}, "states_at_the_fermi_level_per_eV_per_atom": 0.17, "mean_states_per_eV_per_atom_in_ranges_from_the_fermi_level": {"−1.5 to 0 eV": 0.19, "−0.3 to 0 eV": 0.19, "0 to 0.3 eV": 0.16, "0 to 1.5 eV": 0.22}, "shares_at_the_fermi_level_percent": {"Th 6d": 22, "Th 5f": 6, "the rest": 73}, "states_at_the_fermi_level_per_eV_per_atom_of_its_element": {"Th 6d": 0.51, "Th 5f": 0.14}}, "structure": {"cell": {"a": 10.353}, "sites": [["Th", "8a", 0.25, 0.25, 0.25], ["Be", "8b", 0, 0, 0], ["Be", "96i", 0, 0.1127, 0.175]], "relaxed_in": "r²SCAN", "starting_structure": "a measured one from the Crystallography Open Database"}, "ground_state": {"method": "r²SCAN", "program": "our DFT code", "energy_above_hull_meV_per_atom": 0, "magnetic_order": "none"}, "notes_on_the_results": {"notes": ["Within 1.5 eV of the Fermi level the density of states, per eV and atom and averaged over about 0.1 eV, is highest (0.41) at −1.45 eV. Within 1.5 eV of the Fermi level it is lowest (0.079) at −0.90 eV.", "The rest of the states lies in shells that aren't named, such as most elements' outer s, or in no orbital, as between the atoms. At the Fermi level it is so large that the named shells are a poor description. Most metals' empty p shells aren't projected on, so their neighbours' counts and shares take in part of that weight."]}, "run_times": {"this_property": ["Our DFT code, r²SCAN single point with density of states (28 atoms, 6×6×6 k-mesh, 11×11×11 k-mesh for the density of states): 11 s on 16 vCPUs (AMD EPYC)."]}}